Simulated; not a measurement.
{"step": "CHCHCHCHC* + O* → CCHCHCHC* + OH*", "face": "Rh(111)", "about": "Part of a network of reactions for the thermal atomic layer deposition of Rh on itself. The slab was cut from the crystal at rev-vdW-DF2's lattice (a = 3.811 Å), and is 6.6 Å thick, with its lowest 50% of atoms held. In rev-vdW-DF2's tests of this slab with Cl, CO and an adatom, a finer k-mesh than the energies' moved an energy of adsorption by up to 0.01 eV (0.6%), a wider cell (where the site was the same) by 0.04 eV (2.1%), and more held layers by 0.06 eV (3.0%), where the percentages are of those energies' mean size. The clean slab has no moment in rev-vdW-DF2, but r²SCAN+rVV10 has a magnetic state that is 3 meV an atom lower, which isn't used.", "method": "Plane-wave PAW DFT in our DFT code. rev-vdW-DF2 made the structures and vibrations, from starts that learned potentials proposed, and r²SCAN+rVV10, optB88-vdW and RPBE are single points on those structures. optB88-vdW is close kin to rev-vdW-DF2, so their agreement shows little, and RPBE has no dispersion, so it binds large fragments too weakly. A star marks what is adsorbed. Each fragment is alone in its cell on a clean face, where a film that grows is crowded and rough. Energies are electronic, with no zero-point energy unless they say so. The slab is Rh64, with its lowest 32 atoms held, in a cell of 1.01 nm² by 25 Å, with a dipole correction. Its k-mesh is 2×2 shifted for structures and 3×3 shifted for energies, which are extrapolated from a Gaussian smearing of 0.2 eV. Each energy had a search for lower electronic states. rev-vdW-DF2's also tested for a magnet, and the other methods have spin only where it found one. Wavenumbers are with the slab held still, so by the reduced mass the stretch of a bond to one of its atoms is too low, by up to about half where that atom is much the lighter. Reactants and products are each at their lowest found, and apart, from runs that aren't among those timed here. Atoms count as bonded within 1.22 times the sum of their covalent radii plus 0.1 Å, and hollows of different stacking aren't told apart.", "search": "The learned potential PET-MAD began 36 scans and 80 guesses with the bonds half made, and refined the lowest, which it also tried at 24 other places. Another learned potential climbed from 32 copies of the lowest tops. DFT tried 3 of the lowest paths, and a lower one may exist. Moves between sites and conformers are taken to be faster than the step. One calculator jumped between all these structures, which is the likely cause of any warning on its trajectory's energy.", "known_errors": ["Against 15 barriers of small molecules on Ru, Rh, Ir and NiAl, derived from measurements (three are those of functionals that match molecular beams, one of them RPBE), the mean absolute error was 0.41 eV (46% of the mean size) in rev-vdW-DF2, 0.50 (55%) in r²SCAN+rVV10, 0.35 (39%) in optB88-vdW and 0.16 (18%) in RPBE. On average rev-vdW-DF2 put the 7 from the gas 0.56 eV (77%) too low, the 5 splittings on the surface 0.29 eV (31%) too low and the 3 recombinations 0.28 eV (22%) too high. In rev-vdW-DF2, 29 differences between them of over 0.2 eV (0.87 on average) were 58% off, and 86% had the right sign. So rev-vdW-DF2 missed our pass mark (0.2 eV and 25%, with differences under 50% off and 85% right in sign). RPBE met it. Trends between faces are barely tested. No measured case had a halogen, a precursor or a large ligand, or was on Mo or a silicide.", "A random 162 steps were searched again on PET-MAD alone, about three times as hard and from another seed. In rev-vdW-DF2 its top was over 0.1 eV lower (about 14% of a typical barrier) in 24, and that much higher in 11. Only 10 of the lower ones were converged saddles that lead to the products, and those were at most 0.5 eV lower.", "As a test of the program alone, VASP made r²SCAN+rVV10 single points on the same structures for 1099 steps of smaller fragments without spin. Its barriers differed from our DFT code's by a mean 0.004 eV (0.6% of their mean size), and by at most 0.03."], "outcome": "The top is a saddle that was converged on DFT's forces, with a negative curvature along its mode. DFT relaxations from its two sides gave the structures before and after it. Those could stop at 0.05 eV/Å, so either may be a shelf and no true minimum.", "top_above_the_reactants_eV": {"rev-vdW-DF2": 1.39, "r²SCAN+rVV10": 1.44, "optB88-vdW": 1.42, "RPBE": 1.39, "range": "0.05 eV, 4% of their mean size (0.05 eV without RPBE)"}, "reaction_energy_eV": {"rev-vdW-DF2": 0.06, "r²SCAN+rVV10": -0.02, "optB88-vdW": 0.05, "RPBE": 0.02, "range": "0.08 eV, of values near zero (0.08 eV without RPBE)", "signs": "too near zero to tell"}, "rates": {"about": "By transition-state theory, at kT/h over the highest in free energy of the top and the two sides, with no tunnelling, diffusion or count of equivalent paths. Where two fragments meet, a constant is per site, and is to be multiplied by both coverages. The adsorbate's atoms vibrate harmonically on a rigid slab, with imaginary modes and those under 50 cm⁻¹ raised to that, which understates the entropy of what is loosely bound.", "°C": [200, 300, 400], "forward": {"rev-vdW-DF2_zero_point_change_to_the_top_eV": -0.16, "rev-vdW-DF2_prefactor_over_the_top_at_300_°C_per_s": "3.3e+13", "log10_rate_constant_per_s": {"rev-vdW-DF2": [0.3, 2.7, 4.4], "r²SCAN+rVV10": [-0.2, 2.3, 4.0], "optB88-vdW": [0.0, 2.4, 4.2], "RPBE": [0.3, 2.7, 4.4], "range": [0.5, 0.4, 0.4], "range_without_RPBE": [0.5, 0.4, 0.4]}}, "backward": {"rev-vdW-DF2_zero_point_change_to_the_top_eV": -0.15, "rev-vdW-DF2_prefactor_over_the_top_at_300_°C_per_s": "3.7e+12", "log10_rate_constant_per_s": {"rev-vdW-DF2": [-0.1, 2.1, 3.7], "r²SCAN+rVV10": [-1.4, 1.0, 2.8], "optB88-vdW": [-0.5, 1.8, 3.4], "RPBE": [-0.5, 1.8, 3.4], "range": [1.3, 1.1, 0.9], "range_without_RPBE": [1.3, 1.1, 0.9]}}}, "in_rev-vdW-DF2": {"apart": {"CHCHCHCHC*": "C to 3 Rh; C to 1 Rh (×3); C to 2 Rh", "O*": "O to 3 Rh", "CCHCHCHC*": "C to 3 Rh (×2); C to 1 Rh (×2)", "OH*": "O to 3 Rh"}, "along_the_path": {"before": {"eV_against_the_top_on_the_structures_mesh": -1.0, "parting_C8–H9_Å": 1.1, "forming_H9–O10_Å": 2.23, "bonded": "C to 3 Rh; C to 1 Rh (×2); C to 2 Rh; O to 3 Rh"}, "top": {"eV_against_the_top_on_the_structures_mesh": 0.0, "parting_C8–H9_Å": 1.4, "forming_H9–O10_Å": 1.3, "bonded": "C to 3 Rh (×2); C to 1 Rh (×2); H to 1 Rh; O to 3 Rh"}, "after": {"eV_against_the_top_on_the_structures_mesh": -1.16, "parting_C8–H9_Å": 2.8, "forming_H9–O10_Å": 0.98, "bonded": "C to 3 Rh (×2); O to 2 Rh"}}, "at_the_top": {"bonds_to_the_slab_Å": {"C1–Rh(s)": [1.94, 1.98, 2.05], "C2–Rh(s)": [2.28], "C6–Rh(s)": [2.27], "C8–Rh(s)": [1.99, 2.09, 2.19], "H9–Rh(s)": [2.0], "O10–Rh(s)": [2.01, 2.17, 2.2]}, "own_bonds_Å": {"C1–C2": 1.42, "C2–C4": 1.42, "C4–C6": 1.42, "C6–C8": 1.43, "C8–H9": 1.4}, "bader_charge_e": -1.14, "bader_charges_e": {"C1": -0.32, "C2": -0.05, "C4": -0.01, "C6": -0.06, "C8": -0.43, "O10": -0.85}, "work_function_eV": {"clean": 5.43, "with_it": 4.76}, "d_band_centre_of_the_bonded_atoms_when_clean_eV": -1.77, "largest_move_of_a_slab_atom_Å": 0.18, "wavenumbers_cm-1": "1669i 113 168 232 263 269 304 362 415 447 468 502 519 602 740 816 828 843 904 973 1100 1170 1176 1265 1338 1399 1407 3040 3052 3079", "structure_Å": "C1 0.00 0.00 1.32; C2 -0.83 0.62 2.29; H3 -1.58 0.02 2.82; C4 -0.66 1.97 2.70; H5 -1.39 2.38 3.40; C6 0.42 2.80 2.31; H7 0.55 3.74 2.86; C8 1.47 2.34 1.45; H9 2.82 2.32 1.82; O10 4.07 2.25 1.46; Rh(s) 0.04 -1.52 0.11; Rh(s) -1.40 0.87 0.10; Rh(s) 1.39 0.82 0.18; Rh(s) -0.02 3.23 0.12; Rh(s) 2.71 3.26 0.05; Rh(s) 4.10 0.81 0.06; Rh(s) 5.42 3.19 0.05"}}, "run_times": ["a search for a fragment's poses with the learned potential PET-MAD (73 atoms): 223 s on 16 vCPUs (AMD EPYC).", "a search for a step's saddles with the learned potential PET-MAD (74 atoms): 2,908 s on 16 vCPUs (AMD EPYC).", "rev-vdW-DF2 search for a saddle and its ends in our DFT code, with the learned potential PET-MAD choosing the steps, 2 runs (74 atoms): 335 to 6,746 s each on 16 vCPUs (AMD EPYC).", "rev-vdW-DF2 relaxation of a slab in our DFT code (64 atoms): 27 s on 16 vCPUs (AMD EPYC).", "rev-vdW-DF2 single point on a slab in our DFT code, with a search for lower electronic states, 3 runs (64 to 74 atoms): 18 to 359 s each on 16 vCPUs (AMD EPYC).", "r²SCAN+rVV10 single point on a slab in our DFT code, with a search for lower electronic states, 2 runs (64 to 74 atoms): 101 to 242 s each on 16 vCPUs (AMD EPYC).", "optB88-vdW single point on a slab in our DFT code, with a search for lower electronic states, 2 runs (64 to 74 atoms): 40 to 88 s each on 16 vCPUs (AMD EPYC).", "RPBE single point on a slab in our DFT code, with a search for lower electronic states, 2 runs (64 to 74 atoms): 29 to 52 s each on 16 vCPUs (AMD EPYC).", "searches for saddles and their ends with a learned potential, and not DFT (74 atoms): 22 s on one shared H100.", "rev-vdW-DF2 force constants of an adsorbate by finite differences in our DFT code, 2 runs (74 atoms): 562 to 710 s each on 16 vCPUs (AMD EPYC)."]}